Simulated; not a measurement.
{"material": "amorphous SiO₂/largely crystalline HfO₂ with an oxide layer of Sm", "family": "dipole layers between amorphous silica and largely crystalline hafnia", "design": {"dopant": "Sm", "codopant": null, "share": 50}, "added_cations_1e14_per_cm2": {"Sm": 7.26}, "method": "Learned potentials made this structure. NEP89 quenched the two films, and PET-MAD relaxed them, and then, with every mass set to 25 u, melted the middle of the stack at 5000 K, held it at 3200 K for 4.5 ps, cooled it to 1400 K in 9 ps and then to 100 K, and relaxed it. r²SCAN in our DFT code at 500 eV (PAW, Γ point, dipole correction) then relaxed it for up to 12 steps, towards 0.12 eV/Å. Atoms tagged 0 stayed where the potentials put them, and those tagged 2 moved as one body. The undoped stacks' and crystalline oxides' values were calculated beforehand in our DFT code, with the same PAW files. A threshold shift is the vacuum step of a blank, which is the same stack with a layer of HfO₂, less this stack's. The learned potential is poor for open 4f shells, so it melted Y in place of Sm, and only the DFT relaxation tells the two apart. There Sm is trivalent, with its 4f electrons held in the core, so their levels are left out of the gap.", "check_against_measurements": "This method missed its check: for six elements, differences between mean shifts were 0.32 V off, where 0.25 was allowed and predicting no change gives 0.44. That supports a large change's direction, and not its size. The other quantities are unchecked. No measured shift was compared for Sm.", "limits": "There is no silicon channel, gate metal or fixed charge, and the layer was put at the interface by hand. The potentials have no explicit long-range electrostatics. PET-MAD's energies favour large dipoles more than r²SCAN's do, so it probably exaggerates differences between layers. The slab's free faces can set its gap. The melt's height is fixed by an assumed volume for each oxide, which the added thickness mostly repeats.", "note": "This is one small glass. Its step scatters from glass to glass by 0.6 to 1.2 V, depending on the layer, so only the mean of many is a prediction. A state's shares are as our DFT code divides it among the atoms, and another division would give other shares.", "caution": "Some of these results are doubtful; see the notes after them.", "zero_of_the_shifts": "The blank only adds HfO₂ to HfO₂, which should shift nothing, yet its vacuum step lies 0.26 ± 0.05 V from that of the stack with no layer, for an unknown cause. So the zero of these shifts is unsure by about that much, and those from the blank were mostly more negative than the measured ones.", "threshold_shift_of_all_cells_V": {"mean": -0.612, "standard_error": 0.08, "cells": 127, "mean_from_the_stack_with_no_layer": -0.344}, "r2SCAN": {"vacuum_step_hafnia_less_silica_eV": -1.732, "slab_gap_eV": 3.855, "highest_filled_state_shares": {"Si": 0.01, "O": 0.95, "Hf": 0.01, "Sm": 0.03}, "lowest_empty_state_shares": {"Si": 0.0, "O": 0.39, "Hf": 0.61, "Sm": 0.0}, "threshold_shift_V": 0.77, "largest_force_left_eV_per_angstrom": 0.047, "dopants": {"Sm": {"effective_coordination_number": 5.48, "oxygen_bond_angstrom": 2.333, "share_of_its_oxygens_on_Si": 0.42, "share_of_its_oxygens_on_Hf": 0.65}}, "Si_O_Si_bridges": 42, "oxygens_on_one_Si": 13, "O_O_bonds": 0}, "structure_from_the_learned_potentials": {"cell_angstrom": [10.5, 10.5, 29.0], "elements": "Si O Si O O Si Si O Si O O O O Si O Si O O O O Si O Si O O Si Si Si O O O O Si O O Si O O O Si O O O Si O Si O O O O O O O Si Si O O O O O O O Si Si Si O Si O O Si O O Hf Hf Hf Hf Hf O O O Hf Hf O Hf Hf O O O O O O Hf O O O O O O Hf Hf O Hf O O O O O O Hf O O O Hf O Hf O Hf Hf O O O O O Hf O Hf O O O O O Hf Hf O Hf Hf O O O O O O O O Sm O O Sm Sm O O O Sm O Sm Sm O O Sm O O O O Sm", "tags": "11110010100100000000010111100001010100101010001010110011000111111111001122212222211122112112121211111212111212122212112122121212122112212111212211111111111111111111", "positions_angstrom": [[6.944, 4.743, 8.91], [3.533, 1.99, 13.409], [9.596, 1.052, 10.927], [4.859, 10.465, 14.082], [0.617, 8.298, 5.565], [5.634, 7.336, 8.245], [3.992, 3.865, 9.823], [6.863, 6.361, 8.695], [5.805, 7.662, 14.251], [8.092, 10.269, 7.641], [0.619, 5.64, 5.7], [4.815, 8.05, 9.458], [3.835, 1.949, 5.074], [0.667, 4.243, 6.531], [4.625, 6.351, 7.419], [8.202, 0.136, 6.047], [4.425, 3.103, 7.316], [7.179, 9.641, 5.235], [0.771, 4.534, 8.129], [8.822, 2.155, 8.275], [4.677, 1.736, 8.154], [5.484, 4.284, 9.384], [8.435, 2.931, 6.908], [2.666, 9.812, 9.431], [9.161, 4.976, 12.472], [3.395, 3.558, 12.907], [4.199, 1.277, 14.943], [1.352, 7.004, 6.161], [7.817, 1.752, 5.924], [5.42, 7.312, 5.073], [9.778, 3.491, 6.208], [0.382, 8.737, 10.122], [3.579, 0.453, 5.718], [4.594, 0.446, 16.477], [2.006, 3.444, 6.098], [3.663, 8.842, 10.295], [9.753, 10.49, 5.566], [1.272, 7.04, 7.794], [2.682, 7.742, 10.989], [5.799, 8.831, 5.639], [4.378, 9.731, 11.446], [2.869, 7.014, 5.612], [9.947, 0.253, 12.292], [7.788, 0.97, 8.69], [6.238, 1.427, 8.478], [0.658, 9.84, 6.062], [7.905, 4.374, 10.159], [2.009, 0.063, 5.508], [0.819, 6.138, 10.227], [0.725, 9.852, 7.672], [8.212, 0.531, 10.191], [4.546, 8.047, 13.351], [3.978, 0.544, 7.296], [3.627, 3.347, 5.92], [1.06, 7.541, 11.014], [0.377, 0.808, 9.906], [5.976, 8.555, 7.232], [4.214, 4.76, 5.321], [7.401, 4.099, 7.431], [4.33, 4.457, 13.854], [0.394, 7.456, 12.462], [3.855, 2.246, 9.472], [8.33, 3.867, 11.668], [1.545, 5.728, 8.858], [3.945, 9.57, 13.024], [3.892, 3.868, 11.41], [1.045, 9.951, 9.26], [7.083, 3.504, 12.692], [4.566, 9.791, 5.157], [4.319, 6.324, 5.817], [9.34, 2.59, 11.372], [2.976, 5.004, 9.206], [6.916, 4.452, 22.395], [9.504, 2.699, 23.494], [4.254, 9.702, 23.486], [0.455, 2.609, 19.68], [9.506, 9.699, 23.491], [8.357, 0.953, 23.919], [5.507, 6.2, 21.91], [2.786, 6.201, 22.106], [1.67, 4.452, 22.398], [5.444, 2.822, 19.795], [4.478, 7.594, 19.008], [7.843, 0.746, 18.79], [9.503, 6.198, 23.493], [5.548, 4.455, 23.87], [1.803, 3.793, 12.957], [1.337, 4.435, 20.118], [0.297, 7.954, 23.86], [10.459, 10.205, 14.965], [6.872, 4.443, 20.195], [1.67, 7.953, 22.39], [0.014, 2.898, 14.794], [8.356, 4.452, 23.922], [1.438, 8.091, 20.346], [0.297, 4.448, 23.867], [1.529, 2.455, 17.915], [8.245, 0.777, 16.853], [3.823, 7.232, 17.086], [0.31, 9.79, 19.694], [0.915, 10.407, 17.784], [6.919, 7.947, 22.391], [4.122, 5.362, 16.701], [2.783, 2.704, 22.11], [9.521, 1.225, 19.762], [6.304, 0.887, 20.248], [6.86, 6.224, 18.132], [0.259, 2.694, 21.912], [0.69, 6.386, 19.555], [8.038, 6.198, 22.1], [4.335, 4.594, 19.701], [5.504, 2.71, 21.91], [6.92, 0.952, 22.392], [2.783, 9.703, 22.098], [8.278, 7.783, 18.69], [5.546, 0.954, 23.858], [2.92, 0.796, 17.647], [7.961, 4.352, 18.147], [8.357, 7.945, 23.919], [10.368, 8.01, 18.482], [8.032, 2.704, 22.105], [3.107, 7.956, 23.917], [8.779, 9.508, 19.575], [4.254, 2.704, 23.496], [6.744, 7.862, 20.287], [1.668, 0.952, 22.392], [6.378, 6.144, 14.16], [3.106, 0.95, 23.917], [8.309, 8.363, 16.818], [0.256, 9.703, 21.906], [5.547, 7.952, 23.863], [6.174, 4.029, 14.375], [5.242, 9.449, 19.772], [3.106, 4.455, 23.927], [4.255, 6.203, 23.496], [5.633, 6.118, 19.781], [5.506, 9.698, 21.903], [9.232, 5.885, 19.006], [2.01, 6.242, 18.105], [4.028, 2.272, 18.553], [0.262, 6.197, 21.913], [1.513, 0.957, 20.277], [0.297, 0.947, 23.866], [8.03, 9.699, 22.109], [0.216, 4.952, 13.799], [2.402, 9.901, 13.224], [7.241, 8.539, 14.164], [9.589, 8.903, 13.412], [0.47, 8.576, 16.403], [6.502, 9.673, 18.26], [2.539, 8.38, 16.259], [5.463, 7.91, 15.864], [6.547, 9.996, 16.033], [7.625, 4.474, 16.116], [10.26, 1.689, 16.492], [7.963, 6.616, 15.652], [2.598, 1.369, 15.574], [6.9, 2.632, 18.424], [1.282, 1.278, 13.631], [3.6, 10.08, 19.05], [9.619, 3.28, 18.164], [9.981, 6.952, 14.991], [5.47, 2.329, 15.112], [2.927, 4.228, 18.048]]}, "structure_after_r2SCAN": {"cell_angstrom": [10.5, 10.5, 29.0], "elements": "Si O Si O O Si Si O Si O O O O Si O Si O O O O Si O Si O O Si Si Si O O O O Si O O Si O O O Si O O O Si O Si O O O O O O O Si Si O O O O O O O Si Si Si O Si O O Si O O Hf Hf Hf Hf Hf O O O Hf Hf O Hf Hf O O O O O O Hf O O O O O O Hf Hf O Hf O O O O O O Hf O O O Hf O Hf O Hf Hf O O O O O Hf O Hf O O O O O Hf Hf O Hf Hf O O O O O O O O Sm O O Sm Sm O O O Sm O Sm Sm O O Sm O O O O Sm", "tags": "11110010100100000000010111100001010100101010001010110011000111111111001122212222211122112112121211111212111212122212112122121212122112212111212211111111111111111111", "positions_angstrom": [[6.953, 4.749, 8.891], [3.684, 2.033, 13.335], [9.642, 1.136, 10.857], [4.873, 10.492, 14.045], [0.617, 8.298, 5.565], [5.634, 7.336, 8.245], [4.023, 3.881, 9.798], [6.863, 6.361, 8.695], [5.888, 7.737, 14.142], [8.092, 10.269, 7.641], [0.619, 5.64, 5.7], [4.851, 8.072, 9.458], [3.835, 1.949, 5.074], [0.667, 4.243, 6.531], [4.625, 6.351, 7.419], [8.202, 0.136, 6.047], [4.425, 3.103, 7.316], [7.179, 9.641, 5.235], [0.771, 4.534, 8.129], [8.822, 2.155, 8.275], [4.677, 1.736, 8.154], [5.494, 4.283, 9.315], [8.435, 2.931, 6.908], [2.692, 9.834, 9.415], [9.197, 5.096, 12.373], [3.544, 3.605, 12.864], [4.274, 1.35, 14.877], [1.352, 7.004, 6.161], [7.817, 1.752, 5.924], [5.42, 7.312, 5.073], [9.778, 3.491, 6.208], [0.421, 8.778, 10.148], [3.579, 0.453, 5.718], [4.659, 0.541, 16.433], [2.006, 3.444, 6.098], [3.7, 8.873, 10.276], [9.753, 10.49, 5.566], [1.272, 7.04, 7.794], [2.735, 7.75, 10.946], [5.799, 8.831, 5.639], [4.411, 9.766, 11.422], [2.869, 7.014, 5.612], [10.017, 0.364, 12.218], [7.788, 0.97, 8.69], [6.238, 1.427, 8.478], [0.658, 9.84, 6.062], [7.905, 4.382, 10.137], [2.009, 0.063, 5.508], [0.842, 6.152, 10.215], [0.725, 9.852, 7.672], [8.239, 0.575, 10.193], [4.568, 8.077, 13.316], [3.978, 0.544, 7.296], [3.627, 3.347, 5.92], [1.123, 7.554, 10.98], [0.412, 0.856, 9.838], [5.976, 8.555, 7.232], [4.214, 4.76, 5.321], [7.401, 4.099, 7.431], [4.442, 4.461, 13.88], [0.518, 7.434, 12.449], [3.862, 2.256, 9.48], [8.395, 3.93, 11.632], [1.555, 5.726, 8.843], [3.958, 9.598, 12.996], [4.056, 3.954, 11.389], [1.073, 9.977, 9.244], [7.203, 3.528, 12.699], [4.566, 9.791, 5.157], [4.319, 6.324, 5.817], [9.433, 2.68, 11.306], [2.98, 5.0, 9.2], [7.046, 4.707, 22.352], [9.633, 2.954, 23.451], [4.382, 9.956, 23.443], [0.605, 2.871, 19.642], [9.635, 9.953, 23.448], [8.486, 1.207, 23.876], [5.636, 6.455, 21.868], [2.915, 6.456, 22.063], [1.799, 4.707, 22.355], [5.58, 3.054, 19.752], [4.647, 7.827, 18.93], [7.954, 0.957, 18.739], [9.632, 6.452, 23.45], [5.677, 4.71, 23.827], [1.949, 3.814, 12.866], [1.491, 4.706, 20.074], [0.426, 8.209, 23.817], [10.502, 10.379, 14.916], [7.026, 4.696, 20.155], [1.799, 8.207, 22.347], [0.091, 3.114, 14.693], [8.485, 4.707, 23.879], [1.582, 8.337, 20.305], [0.426, 4.702, 23.824], [1.662, 2.637, 17.906], [8.345, 1.04, 16.824], [4.006, 7.482, 16.984], [0.444, 10.04, 19.649], [1.135, 10.567, 17.756], [7.048, 8.202, 22.348], [4.257, 5.624, 16.556], [2.912, 2.959, 22.067], [9.708, 1.453, 19.569], [6.443, 1.122, 20.216], [7.005, 6.457, 18.062], [0.388, 2.949, 21.869], [0.817, 6.65, 19.504], [8.167, 6.453, 22.057], [4.504, 4.838, 19.626], [5.633, 2.965, 21.867], [7.049, 1.207, 22.349], [2.912, 9.957, 22.055], [8.401, 8.061, 18.636], [5.675, 1.208, 23.816], [3.064, 0.997, 17.629], [8.097, 4.573, 18.15], [8.486, 8.2, 23.876], [10.471, 8.277, 18.487], [8.161, 2.958, 22.062], [3.236, 8.21, 23.874], [8.898, 9.76, 19.566], [4.383, 2.958, 23.453], [6.886, 8.1, 20.25], [1.796, 1.206, 22.349], [6.441, 6.207, 14.074], [3.236, 1.205, 23.874], [8.452, 8.618, 16.762], [0.384, 9.958, 21.863], [5.676, 8.207, 23.82], [6.306, 4.078, 14.376], [5.393, 9.68, 19.726], [3.235, 4.71, 23.884], [4.384, 6.457, 23.453], [5.785, 6.369, 19.728], [5.635, 9.952, 21.86], [9.353, 6.162, 18.958], [2.107, 6.566, 18.011], [4.201, 2.479, 18.5], [0.391, 6.452, 21.87], [1.651, 1.209, 20.249], [0.426, 1.202, 23.823], [8.158, 9.954, 22.066], [0.374, 5.193, 13.656], [2.416, 9.936, 13.168], [7.305, 8.626, 13.99], [9.64, 8.974, 13.336], [0.652, 8.704, 16.337], [6.638, 9.895, 18.203], [2.776, 8.568, 16.042], [5.66, 8.03, 15.775], [6.709, 10.251, 15.857], [7.652, 4.548, 16.123], [10.41, 1.887, 16.441], [7.992, 6.752, 15.666], [2.702, 1.562, 15.536], [7.059, 2.856, 18.427], [1.326, 1.452, 13.476], [3.743, 10.296, 19.045], [9.803, 3.622, 18.161], [10.076, 7.092, 14.956], [5.651, 2.301, 15.024], [3.045, 4.473, 17.941]]}, "notes_on_the_results": {"known_limit": "Where our DFT code holds a lanthanide's 4f shell in the core, it uses pslibrary's PAW files with an added f projector. That projector was set by agreement with VASP, so a repeat in VASP isn't wholly independent. "}, "run_times": ["melt and quench of 2 cells with the learned potential PET-MAD, 64 runs (164 atoms): 2,172 to 5,386 s each on 4 vCPUs (AMD EPYC, Intel Xeon).", "r²SCAN relaxation in our DFT code, 128 runs (164 atoms): 154 to 1,190 s each on 16 vCPUs (AMD EPYC, Intel Xeon).", "HSE06 single point in our DFT code, 4 runs (164 atoms): 457 to 624 s each on 16 vCPUs (AMD EPYC)."]}